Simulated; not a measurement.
{"reaction": "W(OMe)6 + NH3 → W(NH2)(OMe)5 + MeOH", "what": "Exchange of OMe in hexamethoxotungsten with NH3, in the gas", "ligands": {"OMe": "methoxo", "NH2": "amido"}, "about": "Each species is calculated as one uncharged molecule in vacuum, in its lowest form found, whatever its form in a real solid, liquid or vapour. Molecules are chosen to fill series, and some have never been made.", "series": ["Exchange of X in WX6 with NH3, in the gas"], "method": {"program": "The DFT code, in Gaussian basis sets, with all electrons and scalar relativity (X2C).", "structures": "Shapes, conformers and spins were searched with the learned potential OrbMol-v2. The lowest few of each spin were then relaxed in PBE0-D3(BJ), which also gave the harmonic vibrations. That used x2c-TZVPPall on C and H, and the energies' basis on other atoms.", "energies": "Single points on those structures, each with a search for lower electronic states, in x2c-TZVPPall (quadruple zeta from K on) with added diffuse functions, and with no counterpoise correction. Open shells are unrestricted, and so is a singlet where that lowers it. Each species has the spin that is lowest in ωB97M-V, which is the main method. ωB97M(2) is a double hybrid.", "CCSD(T)": "On restricted Hartree–Fock orbitals, in x2c-TZVPPall, plus MP2's change on going to x2c-QZVPPall with added diffuse functions. Hf to Hg instead have cc-pwCVTZ-PP and cc-pwCVQZ-PP, with core potentials. The valence is correlated, with any shells just under it, and the rest is frozen. It isn't extrapolated to a complete basis.", "thermal_terms": "An ideal gas at 1 bar, of rigid rotors with PBE0-D3(BJ)'s unscaled harmonic vibrations. The entropy of modes under about 100 cm⁻¹ is damped by Grimme's formula. Only one conformer counts, so entropies and free energies of floppy molecules are rough. All the methods share these terms, and the spin–orbit shift.", "charges_and_bond_orders": "Intrinsic charges and spin populations come from the DFT code's own form of intrinsic atomic orbitals, and bond orders are Wiberg–Mayer indices in similar orbitals.", "spin_orbit_coupling": "Its shift is that of self-consistent two-component PBE0, in a triple-zeta basis with spin–orbit core potentials on heavy atoms. A light degenerate radical has its first-order lowering instead, and a free F, Cl or Br atom has its hydride's shift plus that lowering (an atom's from the DFT code's built-in PBE atom)."}, "check_against_measurements": "This reaction counts as unchecked, as the check had too few cases like it. On 30 measured exchange enthalpies (nearly all the mean, per ligand, of replacing all of a centre's halides, methyls or hydrides with HF or water), ωB97M-V is off by a mean of 5 kJ/mol (11%), and passes the marks that were set beforehand.", "check_of_the_search": "Of 139 random reactions that were searched again, with 2.5 times the effort and other random starts, 0 of 263 species and 2 of 32 saddles came out over 4 kJ/mol lower. The largest fall in a barrier was 41 kJ/mol (13%). The reaction enthalpies moved by a mean of 0.1 kJ/mol (0.04%). That leaves out 1 whose repeat hadn't ended.", "products_less_reactants": {"enthalpy_at_298_K_kJ_per_mol": {"ωB97M-V": 49.4, "PBE0-D3(BJ)": 44.6, "r²SCAN-D4": 52.3, "ωB97M(2)": 50.7, "CCSD(T)": 49.9}, "agreement": "The 5 values agree on its sign. They span 8 kJ/mol, or 16% of ωB97M-V's.", "its_parts_kJ_per_mol": {"ωB97M-V electronic energy": 49.0, "spin–orbit shift": 0.0, "PBE0-D3(BJ) zero-point energy": 4.0, "heating to 298 K": -3.6}, "PBE0-D3(BJ)_entropy_at_298_K_J_per_mol_K": 15, "ωB97M-V_Gibbs_energy_at_1_bar_kJ_per_mol": {"298 K": 45, "500 K": 40, "700 K": 34}, "D3(BJ)_dispersion's_part_of_PBE0's_value_kJ_per_mol": 3.5}, "barrier": {"path": "One step, in the reactant's spin, in which one molecule of the co-reactant binds to the centre, and passes a hydrogen to the leaving ligand's donor atom. No other mechanism was searched, and one may be faster. Any complex of the two reactants isn't calculated here. Where a Lewis acid meets a base such as NH3 or H2O, the barrier from their complex can be higher by 100 kJ/mol or more.", "search": "It's the lowest found in 48 tries with the learned potential OrbMol-v2, refined in PBE0-D3(BJ). It was followed downhill to both sides in PBE0-D3(BJ) too.", "check_against_measurements": "This kind of step is unchecked, as the check had no such case. A check on 9 measured activation energies (of β-hydride elimination from alkyls of B, Al and Ga, and of the decay of SiH4, Si2H6 and GeH4) missed its marks, as only 5 gave a saddle in PBE0. With ωB97M-V added for such saddles, 9 of the same cases give one, and ωB97M-V is off by a mean of 10 kJ/mol (6.3%), and most on Si2H6, whose saddle lies under its products. Its changes between like molecules are 83% off, and too few are clear for a verdict.", "from_the_separate_reactants_to_the_saddle_without_tunnelling": {"enthalpy_at_298_K_kJ_per_mol": {"ωB97M-V": 82.6, "PBE0-D3(BJ)": 81.8, "r²SCAN-D4": 79.4, "ωB97M(2)": 81.1, "CCSD(T)": 85.2}, "agreement": "The 5 values agree on its sign. They span 6 kJ/mol, or 7% of ωB97M-V's.", "its_parts_kJ_per_mol": {"ωB97M-V electronic energy": 86.8, "spin–orbit shift": -0.1, "PBE0-D3(BJ) zero-point energy": 5.0, "heating to 298 K": -9.0}, "PBE0-D3(BJ)_entropy_at_298_K_J_per_mol_K": -190, "ωB97M-V_Gibbs_energy_at_1_bar_kJ_per_mol": {"298 K": 139, "500 K": 175, "700 K": 208}, "D3(BJ)_dispersion's_part_of_PBE0's_value_kJ_per_mol": -17.1}, "saddle_in_PBE0-D3(BJ)": {"imaginary_wavenumber_cm⁻¹": 663, "breaking": [{"bond": "N–H", "length_Å": 1.324, "order": 0.39}, {"bond": "W–O", "length_Å": 2.288, "order": 0.35}], "forming": [{"bond": "O–H", "length_Å": 1.13, "order": 0.45}, {"bond": "W–N", "length_Å": 2.171, "order": 0.59}], "moving_hydrogen's_intrinsic_charge_e": 0.35, "centre's_intrinsic_charge_e": 2.0, "atoms_Å": "W 0.000 0.000 0.000; C 0.358 -3.138 0.865; O 0.585 -1.815 1.265; H 0.899 -3.382 -0.055; H 0.684 -3.819 1.657; H -0.710 -3.285 0.695; C -0.027 -1.787 -2.372; O 0.710 -1.110 -1.391; H 0.650 -2.423 -2.947; H -0.799 -2.412 -1.911; H -0.523 -1.084 -3.048; C 1.498 2.601 0.393; O 0.664 1.769 -0.342; H 1.322 2.482 1.469; H 2.556 2.407 0.178; H 1.284 3.639 0.122; C -1.040 1.651 -2.294; O -1.217 0.681 -1.307; H -0.916 2.643 -1.853; H -1.926 1.645 -2.934; H -0.156 1.445 -2.907; C -0.713 0.103 2.935; O -0.273 0.692 1.747; H -1.444 -0.683 2.727; H -1.163 0.877 3.561; H 0.125 -0.350 3.471; C -2.913 -0.757 0.151; O -1.564 -1.078 0.292; H -3.178 0.122 0.750; H -3.509 -1.607 0.494; H -3.159 -0.537 -0.891; N 2.091 -0.242 0.531; H 1.594 -1.352 1.055; H 2.659 -0.313 -0.301; H 2.469 0.468 1.141"}}, "rates": {"method": "Transition-state theory for this one path, with no tunnelling or recrossing, for a free precursor molecule in 100 Pa of the co-reactant. It's capped where the step or its reverse would outrun the collisions of hard spheres 5 Å across. Where the two bind by over about 90 kJ/mol, most of the precursor can be held as their complex, and reacts more slowly than this. It's the forward rate alone, in the high-pressure limit, so a small molecule at a reactor's pressure can be far slower, and a surface far faster. The rates aren't checked against measurements, and an error of 10 kJ/mol changes one 8-fold at 300 °C. The methods share their entropies, whose error can be tenfold too, and isn't in the spread.", "200 °C": {"log10_of_the_rate_per_s": {"ωB97M-V": -8.8, "PBE0-D3(BJ)": -8.7, "r²SCAN-D4": -8.4, "ωB97M(2)": -8.6, "CCSD(T)": -9.0}, "spread_across_methods_in_powers_of_ten": 0.6, "in_ωB97M-V": {"set_by": "the saddle", "ΔH_kJ_per_mol": 82, "log10_of_the_prefactor_of_exp(−ΔH/RT)_per_s": 0.3}}, "300 °C": {"log10_of_the_rate_per_s": {"ωB97M-V": -7.0, "PBE0-D3(BJ)": -6.9, "r²SCAN-D4": -6.7, "ωB97M(2)": -6.8, "CCSD(T)": -7.2}, "spread_across_methods_in_powers_of_ten": 0.5, "in_ωB97M-V": {"set_by": "the saddle", "ΔH_kJ_per_mol": 83, "log10_of_the_prefactor_of_exp(−ΔH/RT)_per_s": 0.6}}, "400 °C": {"log10_of_the_rate_per_s": {"ωB97M-V": -5.7, "PBE0-D3(BJ)": -5.6, "r²SCAN-D4": -5.4, "ωB97M(2)": -5.6, "CCSD(T)": -5.9}, "spread_across_methods_in_powers_of_ten": 0.4, "in_ωB97M-V": {"set_by": "the saddle", "ΔH_kJ_per_mol": 83, "log10_of_the_prefactor_of_exp(−ΔH/RT)_per_s": 0.8}}}, "species": [{"species": "W(OMe)6", "name": "hexamethoxotungsten", "formula": "C6H18O6W", "spin": "singlet", "starts_relaxed": {"by the learned potential": 48, "by DFT, until clearly higher": 2}, "in_PBE0-D3(BJ)": {"bonds_to_the_centre": [{"ligand": "OMe", "count": 4, "distances_Å": {"W–O": 1.906}, "bond_order": 0.82, "relaxed_force_constant_N_per_m": 315, "ligand's_intrinsic_charge_e": -0.35}, {"ligand": "OMe", "count": 2, "distances_Å": {"W–O": 1.887}, "bond_order": 0.89, "relaxed_force_constant_N_per_m": 340, "ligand's_intrinsic_charge_e": -0.31}], "angles_degrees": {"O–W–O": [84, 86, 87, 88, 90, 100, 101, 168, 170]}, "centre's_charge_e": {"intrinsic": 2.02, "Bader": 3.21}, "dipole_moment_D": 0.23, "highest_filled_level_eV": -7.51, "orbital_gap_eV": 5.98, "zero_point_energy_kJ_per_mol": 663.2, "entropy_at_298_K_J_per_mol_K": 613, "strongest_harmonic_infrared_bands_[cm⁻¹,km/mol]": [[555, 754], [1129, 534], [1145, 424], [1185, 354], [3009, 284]], "atoms_Å": "W 0.000 0.000 0.000; C 2.023 -2.028 0.832; O 0.825 -1.708 0.193; H 2.855 -1.489 0.365; H 1.993 -1.752 1.892; H 2.202 -3.103 0.746; C -0.534 -1.896 -2.320; O -0.451 -0.643 -1.716; H 0.292 -2.533 -1.992; H -1.476 -2.388 -2.053; H -0.499 -1.771 -3.404; C 2.338 1.880 0.137; O 1.727 0.724 -0.344; H 2.585 1.753 1.197; H 3.256 2.070 -0.424; H 1.676 2.747 0.048; C -0.472 2.399 -1.749; O -0.673 1.689 -0.566; H -0.866 3.412 -1.640; H -0.991 1.899 -2.574; H 0.592 2.452 -2.006; C -0.290 0.006 3.030; O 0.323 0.350 1.827; H -1.377 0.060 2.932; H 0.047 0.692 3.810; H -0.020 -1.015 3.320; C -2.978 -0.162 -0.007; O -1.755 -0.426 0.611; H -3.107 0.918 -0.140; H -3.789 -0.543 0.618; H -3.032 -0.633 -0.994"}}, {"species": "NH3", "name": "ammonia", "formula": "H3N", "smiles": "N", "spin": "singlet"}, {"species": "W(NH2)(OMe)5", "name": "amidopentamethoxotungsten", "formula": "C5H17NO5W", "spin": "singlet", "starts_relaxed": {"by the learned potential": 48, "by DFT, until clearly higher": 3}, "in_PBE0-D3(BJ)": {"bonds_to_the_centre": [{"ligand": "NH2", "count": 1, "distances_Å": {"W–N": 1.981}, "bond_order": 0.95, "relaxed_force_constant_N_per_m": 339, "ligand's_intrinsic_charge_e": -0.28}, {"ligand": "OMe", "count": 2, "distances_Å": {"W–O": 1.915}, "bond_order": 0.81, "relaxed_force_constant_N_per_m": 302, "ligand's_intrinsic_charge_e": -0.36}, {"ligand": "OMe", "count": 1, "distances_Å": {"W–O": 1.876}, "bond_order": 0.91, "relaxed_force_constant_N_per_m": 357, "ligand's_intrinsic_charge_e": -0.3}, {"ligand": "OMe", "count": 2, "distances_Å": {"W–O": 1.902}, "bond_order": 0.84, "relaxed_force_constant_N_per_m": 327, "ligand's_intrinsic_charge_e": -0.33}], "angles_degrees": {"N–W–O": [82, 83, 92, 100, 173], "O–W–O": [82, 86, 88, 89, 96, 99, 163, 167]}, "centre's_charge_e": {"intrinsic": 1.97, "Bader": 3.15}, "dipole_moment_D": 1.64, "highest_filled_level_eV": -7.16, "orbital_gap_eV": 5.81, "zero_point_energy_kJ_per_mol": 622.6, "entropy_at_298_K_J_per_mol_K": 582, "strongest_harmonic_infrared_bands_[cm⁻¹,km/mol]": [[567, 270], [1135, 346], [1156, 328], [1187, 485], [3008, 267]], "atoms_Å": "W 0.000 0.000 0.000; N 1.035 1.670 -0.253; H 0.788 2.545 0.182; H 1.697 1.822 -0.998; C 1.335 -2.230 1.523; O 1.090 -0.877 1.308; H 1.838 -2.685 0.662; H 1.971 -2.352 2.404; H 0.392 -2.765 1.680; C -0.305 1.486 2.607; O -0.774 0.986 1.396; H 0.356 0.755 3.084; H 0.254 2.417 2.459; H -1.156 1.694 3.260; C -2.289 -2.022 -0.477; O -1.159 -1.502 0.139; H -2.086 -3.039 -0.827; H -2.581 -1.400 -1.329; H -3.119 -2.062 0.236; C 2.608 -0.751 -1.323; O 1.220 -0.666 -1.292; H 2.903 -1.652 -1.868; H 3.025 -0.784 -0.312; H 3.037 0.113 -1.846; C -0.980 1.199 -2.563; O -1.207 0.462 -1.405; H -1.899 1.245 -3.153; H -0.199 0.724 -3.168; H -0.655 2.218 -2.322"}}, {"species": "MeOH", "name": "methanol", "formula": "CH4O", "smiles": "CO", "spin": "singlet"}], "run_times": ["search over shapes, conformers and spins, with the learned potential OrbMol-v2, 4 runs (4 to 31 atoms): 11 to 481 s each on 4 vCPUs (AMD EPYC, Intel Xeon).", "PBE0-D3(BJ) relaxations and vibrations, in the DFT code, 2 runs (29 to 31 atoms): 629 to 1,134 s each on 16 vCPUs (AMD EPYC).", "single points in four functionals, with PBE0's charges and bond orders, in the DFT code, 3 runs (29 to 35 atoms): 214 to 340 s each on 16 vCPUs (AMD EPYC).", "PBE0-D3(BJ) relaxations and vibrations, in the DFT code, 2 runs (4 to 6 atoms): 7 to 16 s each on 4 vCPUs (AMD EPYC).", "single points in four functionals, with PBE0's charges and bond orders, in the DFT code, 2 runs (4 to 6 atoms): 15 to 20 s each on 4 vCPUs (AMD EPYC).", "PBE0 single points without and with spin–orbit coupling, in the DFT code, 2 runs (31 to 35 atoms): 32 to 46 s each on 16 vCPUs (AMD EPYC).", "CCSD(T) in a triple-zeta basis, and MP2 in a quadruple-zeta one, in the DFT code, 2 runs (29 to 31 atoms): 90 to 97 s each on one H100.", "PBE0 single points without and with spin–orbit coupling, in the DFT code, 2 runs (4 to 6 atoms): 3 to 7 s each on 4 vCPUs (AMD EPYC).", "CCSD(T) in a triple-zeta basis, and MP2 in a quadruple-zeta one, in the DFT code, 2 runs (4 to 6 atoms): 3 to 5 s each on 4 vCPUs (AMD EPYC).", "PBE0 single points without and with spin–orbit coupling, in the DFT code (29 atoms): 44 s on 8 vCPUs (AMD EPYC).", "search for the saddle point, with the learned potential OrbMol-v2 (35 atoms): 1,213 s on 4 vCPUs (Intel Xeon).", "PBE0-D3(BJ) saddle search and vibrations, in the DFT code (35 atoms): 1,900 s on 16 vCPUs (AMD EPYC).", "CCSD(T) in a triple-zeta basis, and MP2 in a quadruple-zeta one, in the DFT code (35 atoms): 114 s on one H200."]}